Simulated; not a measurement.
{"formula": "Ca2MnRhO6", "space_group": "P2_1/m", "property": "relaxed structure and formation energy", "method": {"name": "r²SCAN+U (U = 1.7 eV on Mn)", "program": "dft", "known_error": "On oxides and halides with a U in our tests, it missed measured formation enthalpies by 0.03 eV per atom and volumes by 1% on average. Its competing phases and elements may have used any of our builds. Put on one zero, their energies agreed within 0.13 meV per atom in nine of ten, but about one magnetic run in fifty ended in another state."}, "notes": ["A learned potential took the relaxation's first steps, and DFT finished it. No distortion of lower symmetry was looked for, except any that an order of spins or orbitals brings, so the crystal may be unstable against one.", "The hull is built from a list of measured and predicted phases of these elements, in the same method. Most of those were relaxed by a learned potential and then loosely by DFT, which in a few left the potential's cell as it was.", "The energies of the metals with a U, and of O₂, F₂ and Cl₂, each have a shift that is fitted to measured formation enthalpies.", "The states at the Fermi level are averaged over about 0.1 eV.", "A label such as Ca1 counts that element's sites, in the structure's order.", "The formation energy is relative to fcc Ca, Mn's fitted energy, fcc Rh and O₂'s fitted energy.", "Our list of phases has no other structure of this formula, so none was compared.", "The calculation leaves out spin–orbit coupling, which is strong on Rh, and can change or remove the moments, and with them the order and any gap.", "r²SCAN+U can choose the wrong magnetic order, or give one to a crystal that really has none."], "caution": "Some of these results are doubtful; see the notes after them.", "structure": {"cell": {"a": 5.289, "b": 7.548, "c": 5.442, "beta": 90.07}, "sites": [["Ca", "2e", 0.0191, 0.25, 0.5565], ["Ca", "2e", 0.4909, 0.25, 0.0518], ["Mn", "2a", 0, 0, 0], ["Rh", "2d", 0.5, 0, 0.5], ["O", "2e", 0.597, 0.25, 0.4726], ["O", "2e", 0.918, 0.25, 0.9768], ["O", "4f", 0.1964, 0.0462, 0.29], ["O", "4f", 0.2951, 0.0449, 0.8026]], "relaxed_in": "r²SCAN+U (U = 1.7 eV on Mn)", "before_relaxation": {"source": "a calculated one from the Open Quantum Materials Database", "space_group": "P2_1/m", "cell": {"a": 5.309, "b": 7.538, "c": 5.48, "beta": 90.2}, "sites": [["Ca", "2e", 0.0218, 0.25, 0.5603], ["Ca", "2e", 0.4898, 0.25, 0.0554], ["Mn", "2a", 0, 0, 0], ["Rh", "2d", 0.5, 0, 0.5], ["O", "2e", 0.6038, 0.25, 0.4719], ["O", "2e", 0.9114, 0.25, 0.9731], ["O", "4f", 0.1946, 0.0502, 0.2911], ["O", "4f", 0.297, 0.048, 0.8033]]}}, "values": {"formation_energy_eV_per_atom": -2.245, "energy_above_hull_meV_per_atom": 36, "band_gap_eV": 0.0, "states_at_fermi_level_per_eV_per_atom": 0.35, "unenhanced_sommerfeld_coefficient_mJ_per_K2_per_mol_of_atoms": 0.82, "density_g_per_cm3": 5.11, "volume_Å3_per_atom": 10.86, "magnetic_order": "ferrimagnetic", "kind_of_order_is_decided_in_this_method": true, "net_moment_μB_per_formula_unit": 2.0, "dimensions_of_bonding": 3, "is_polar": false, "nearest_neighbours_Å": {"Mn–O": 1.92, "Rh–O": 1.96, "Ca–O": 2.28}, "neighbours": {"Ca1 and Ca2": "8 O at 2.28 to 2.65 Å [1 more O at 3.06 to 3.09 Å]", "Mn": "6 O (2 at 1.92, 2 at 1.93 and 2 at 1.94 Å) [MnO₆ octahedron]", "Rh": "6 O (2 at 1.96 and 4 at 2.00 Å) [RhO₆ octahedron]", "O1": "2 Rh at 1.96 Å (148° apart) and 2 Ca at 2.28 and 2.36 Å", "O2": "2 Mn at 1.94 Å (153° apart) and 2 Ca at 2.30 and 2.35 Å", "O3 and O4": "1 Mn at 1.92 to 1.93 Å, 1 Rh at 2.00 Å (Mn–O–Rh 150 to 151°) and 3 Ca at 2.30 to 2.65 Å"}, "shortest_distances_of_other_pairs_Å": {"Ca–Mn": 3.07, "Ca–Rh": 3.08, "Ca–Ca": 3.67, "Mn–Mn": 3.77, "Rh–Rh": 3.77, "Mn–Rh": 3.79}, "lowest_mixture_of_other_formulas": [{"formula": "CaRhO3", "space_group": "Cmcm", "share_of_atoms": 0.5, "formation_energy_eV_per_atom": -2.007, "structure_is_from": "the Materials Project"}, {"formula": "Ca2Mn3O8", "space_group": "C2/m", "share_of_atoms": 0.325, "formation_energy_eV_per_atom": -2.432, "structure_is_from": "the Materials Project"}, {"formula": "Ca2MnO4", "space_group": "I4_1/acd", "share_of_atoms": 0.175, "formation_energy_eV_per_atom": -2.784, "structure_is_from": "the Materials Project"}], "energy_above_that_mixture_meV_per_atom": 36}, "notes_on_the_results": {"notes": ["Through its 8 O, Ca1 shares faces with 2 Mn, edges with 4 Ca and 4 Rh, and corners with 6 Ca and 2 Mn. Through its 8 O, Ca2 shares faces with 2 Rh, edges with 4 Ca and 4 Mn, and corners with 6 Ca and 2 Rh. Through its 6 O, Mn shares faces with 2 Ca, edges with 4 Ca, and corners with 2 Ca, 2 Mn (Mn–O–Mn 153°) and 4 Rh. Through its 6 O, Rh shares faces with 2 Ca, edges with 4 Ca, and corners with 2 Ca, 4 Mn and 2 Rh (Rh–O–Rh 148°).", "The relaxed crystal is itself among the listed phases, one from OQMD.", "Occupations of the d shells' natural orbitals, out of 1 for each spin, with U = 1.7 eV on Mn: Mn, majority 0.99 × 3, 0.53 × 2 and minority 0.29 × 2, 0.14, 0.13, 0.12.", "The electrons with a U may settle in several states, and this is the lowest that a search found in this cell.", "The crystal comes out as a metal with its U, which suits insulators: a U favours moments, and an order of charges or orbitals that would open a gap can be missed."]}, "run_times": {"relaxation_and_ground_state": ["The learned potential PET-OMat, first guess at the structure, which DFT may not use (20 atoms): 13 s on 4 vCPUs (AMD EPYC).", "r²SCAN+U single point, 13 runs (20 atoms): from 13 s (24 k-points, spin-polarised, light settings) to 28 s (54 k-points, spin-polarised) on 4 vCPUs (AMD EPYC), summing to 4.3 min.", "r²SCAN+U single point, 42 runs (spin-polarised): from 11 s (20 atoms, 126 k-points, light settings) to 2.0 min (40 atoms, 200 k-points) on 16 vCPUs (AMD EPYC), summing to 20 min.", "r²SCAN+U search for the lowest filling of the orbitals, 2 runs (20 atoms, 12 k-points, spin-polarised, light settings): 14 to 24 s each on 4 vCPUs (AMD EPYC).", "r²SCAN+U relaxation, 3 runs (spin-polarised, 6 steps): from 36 s (20 atoms, 200 k-points) to 2.4 min (40 atoms, 100 k-points) on 16 vCPUs (AMD EPYC), summing to 3.9 min.", "r²SCAN+U single point with band energies, 2 runs (20 atoms, 400 k-points, spin-polarised): 37 s (bands at 15 k-points) and 64 s (bands at 301 k-points) on 16 vCPUs (AMD EPYC).", "Together these used 7.2 vCPU-hours."]}}